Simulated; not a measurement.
{"material": "amorphous As₄₄S₂₉Se₂₇", "family": "infrared chalcogenide glasses", "design": {"base": "As", "second": "Se", "second_percent": 27, "third": "S", "third_percent": 29, "fourth": null, "fourth_percent": 0}, "nominal_atomic_percent": {"As": 44.0, "S": 29.0, "Se": 27.0}, "method": "One cell of this glass, which learned potentials quenched from the melt and DFT then relaxed. One cell's values scatter about the glass's. The melts were cooled under a load, which was chosen to bring six trial glasses near their measured densities. So fast a quench leaves more disorder than a real glass has, and the composition may really crystallise or unmix. VASP then calculated the cells in r²SCAN+rVV10 at one k-point, without spin. A cell counts as relaxed if no force is over 0.15 eV/Å. A learned potential proposes how the ions follow a strain or a field, and directions in which it slides are pinned. That can leave one cell's modulus a fifth too high. The moduli are Voigt's averages, an upper bound. Neighbours are counted within 0.4 Å of the sum of their covalent radii but not across four-membered rings, and their means are over the atoms. The mean bond length averages each kind of bond's median. The formation energy is from the elements' crystals and molecules, whose runs had their own cutoff and k-meshes, with no correction. The electrons' responses are plain r²SCAN's. The spectrum is of independent electrons on a finer mesh, with the empty bands raised by HSE06's shift. Tauc's line is fitted where α is 100,000 to 400,000 per cm. The index is at 1550 nm, from that spectrum alone. The index leaves out the defects' absorption, below the Tauc gap or under 0.25 eV in r²SCAN. A nearly gapless cell's index can be a fifth from the others'.", "check_against_measurements": {"summary": "Against measurements on chalcogenide films and glasses, this method's mean error, and its root-mean-square error in a change, were: density 3% low and 4% (32 cases, and 1 with no value); Young's modulus 14% low and 20% (32 cases); index 7% high and 11% (18 cases); dielectric constant κ 4% high and 24% (8 cases, and 2 with no value); Tauc gap 22% low and 29% (27 cases). Over amorphous materials of all sorts, they were 1% high and 2% for 50 bond lengths, and 1% high and 13% for 53 coordination numbers. Between like materials the Tauc gap did no better than predicting no change. There were too few cases to judge dielectric constant κ. No formation energy or thermal conductivity was compared.", "properties": {"density": {"bar": "met", "least_change_taken_as_resolved": "10%"}, "Young's modulus": {"bar": "missed, with an error in a change of 20%, against a bar of 13% and 44% for predicting no change", "least_change_taken_as_resolved": "22%"}, "refractive index": {"bar": "missed, with an error in a change of 11%, against a bar of 3.5% and 22% for predicting no change", "least_change_taken_as_resolved": "13%"}, "mean bond length": {"bar": "missed, with an error in a change of 2.7% among films, against a bar of 2% and 22% for predicting no change", "least_change_taken_as_resolved": "4%"}, "mean coordination number": {"bar": "missed, with an error in a change of 13% (15% among films), against a bar of 10% and 69% for predicting no change", "least_change_taken_as_resolved": "17%"}}, "failed": {"Tauc gap, between like materials": "an error in a change of 29%, against a bar of 9% and 24% for predicting no change"}}, "atoms_in_the_cell": {"As": 44, "S": 29, "Se": 27}, "density_g_per_cm3": 3.757, "youngs_modulus_gpa": 16.391, "mean_coordination": 2.44, "mean_bond_length_angstrom": 2.365, "formation_energy_ev_per_atom": -0.056, "static_dielectric_constant": 9.157, "refractive_index": 2.652, "tauc_gap_ev": 1.748, "bulk_modulus_gpa": 11.477, "shear_modulus_gpa": 6.494, "electronic_dielectric_constant": 6.758, "hse06_gap_between_levels_at_gamma_ev": 1.931, "failures": [], "structure_from_the_learned_potential": {"cubic_cell_side_angstrom": 14.147, "positions_angstrom": {"As": [[5.089, 12.614, 0.957], [13.963, 11.318, 14.068], [6.186, 3.124, 0.296], [5.364, 11.343, 11.885], [1.956, 13.886, 13.569], [6.382, 2.642, 7.343], [4.319, 3.82, 12.919], [4.615, 8.217, 1.775], [11.958, 3.847, 7.586], [6.178, 0.859, 10.479], [3.954, 10.252, 3.093], [9.766, 1.727, 12.188], [13.542, 6.642, 2.923], [1.427, 12.376, 2.663], [11.778, 11.533, 4.744], [12.992, 7.819, 8.981], [6.331, 12.227, 8.379], [3.156, 4.385, 2.054], [10.162, 6.625, 1.265], [6.077, 13.115, 4.237], [1.973, 7.463, 7.51], [6.879, 7.413, 7.961], [8.248, 4.114, 8.33], [10.51, 5.266, 12.068], [10.471, 8.288, 4.302], [12.26, 9.546, 11.513], [1.294, 2.342, 8.679], [0.415, 3.934, 4.111], [11.354, 2.2, 2.47], [9.569, 8.863, 9.152], [12.802, 2.959, 10.914], [2.949, 12.301, 5.75], [3.219, 8.649, 11.659], [7.532, 5.2, 13.759], [13.503, 10.164, 8.248], [3.456, 14.071, 7.528], [2.47, 6.843, 13.196], [11.638, 13.065, 12.142], [11.047, 1.0, 5.457], [4.28, 6.927, 3.919], [6.996, 4.998, 4.979], [9.072, 0.426, 0.082], [8.815, 12.473, 5.907], [4.21, 6.952, 10.169]], "S": [[9.546, 4.111, 13.781], [10.429, 8.731, 2.032], [9.818, 13.854, 11.099], [13.961, 6.96, 7.133], [1.07, 6.096, 4.376], [2.063, 11.615, 13.721], [7.873, 6.348, 1.521], [11.929, 0.238, 3.465], [7.371, 0.101, 8.712], [0.915, 2.64, 10.905], [8.724, 5.299, 6.424], [13.755, 4.54, 2.056], [4.242, 12.675, 9.134], [13.889, 10.919, 2.146], [2.37, 2.956, 3.629], [12.641, 4.73, 9.536], [8.851, 0.482, 5.263], [13.36, 11.124, 10.309], [10.789, 3.055, 4.507], [2.177, 6.228, 9.408], [1.526, 0.076, 8.671], [12.358, 9.362, 4.938], [5.276, 3.601, 2.308], [3.909, 13.699, 4.219], [8.07, 7.38, 9.961], [10.988, 7.515, 7.989], [4.518, 5.966, 13.603], [4.151, 0.141, 13.882], [6.457, 13.928, 2.185]], "Se": [[0.742, 0.222, 1.48], [0.761, 12.953, 4.956], [2.306, 8.071, 1.125], [13.792, 9.055, 13.345], [3.167, 8.827, 4.868], [2.433, 3.204, 0.053], [9.515, 11.327, 3.869], [5.319, 9.095, 12.717], [11.577, 6.141, 4.276], [5.0, 2.639, 9.321], [6.876, 12.103, 13.58], [4.857, 8.637, 8.577], [6.17, 10.711, 3.906], [7.695, 2.586, 11.279], [10.059, 2.498, 8.26], [12.714, 4.507, 12.785], [9.006, 1.893, 1.958], [10.949, 12.101, 6.991], [11.393, 13.972, 0.247], [5.192, 4.582, 6.531], [1.738, 9.768, 8.289], [10.614, 10.925, 12.57], [8.199, 9.294, 7.204], [7.177, 11.111, 10.322], [6.536, 7.365, 4.73], [10.26, 7.425, 13.103], [13.28, 1.821, 7.684]]}}, "structure_relaxed_by_dft": {"cubic_cell_side_angstrom": 14.112, "positions_angstrom": {"As": [[5.022, 12.725, 0.761], [13.889, 11.084, 14.108], [6.189, 3.088, 0.432], [5.401, 11.32, 11.761], [1.739, 13.693, 13.676], [6.43, 2.772, 7.456], [4.267, 3.493, 12.934], [4.64, 7.725, 1.644], [12.096, 3.829, 7.518], [6.204, 0.962, 10.57], [4.105, 10.01, 2.513], [9.779, 1.707, 12.315], [13.236, 6.675, 2.781], [1.46, 11.972, 2.792], [11.806, 11.417, 4.718], [13.143, 7.784, 9.163], [6.424, 12.409, 8.346], [3.14, 4.499, 2.166], [10.183, 6.692, 1.102], [6.095, 12.878, 3.988], [1.968, 7.678, 7.332], [6.921, 7.592, 7.802], [8.254, 4.296, 8.46], [10.481, 5.25, 11.98], [10.176, 8.33, 4.114], [12.148, 9.499, 11.507], [1.144, 2.13, 8.798], [0.315, 4.147, 4.185], [11.327, 2.166, 2.799], [9.663, 8.928, 9.139], [12.758, 3.137, 10.878], [3.059, 12.059, 5.908], [3.323, 8.666, 11.487], [7.55, 5.142, 13.757], [13.339, 10.138, 8.33], [3.368, 14.021, 7.484], [2.5, 6.687, 12.78], [11.603, 13.003, 12.278], [10.811, 0.993, 5.742], [4.191, 6.922, 4.001], [7.048, 5.04, 5.062], [9.121, 0.423, 0.257], [8.692, 12.348, 5.716], [4.402, 7.17, 9.822]], "S": [[9.608, 4.115, 13.783], [10.338, 8.809, 1.859], [9.737, 13.748, 11.283], [13.895, 7.097, 7.133], [0.866, 6.364, 4.232], [2.028, 11.438, 13.822], [7.945, 6.298, 1.552], [11.861, 0.225, 3.854], [7.483, 0.294, 8.839], [0.703, 2.183, 11.053], [8.753, 5.448, 6.549], [13.6, 4.534, 2.074], [4.353, 12.808, 9.149], [13.795, 10.631, 2.224], [2.273, 3.146, 3.793], [13.257, 4.664, 9.284], [8.635, 0.465, 5.368], [13.192, 11.167, 10.352], [10.615, 3.084, 4.759], [2.414, 6.31, 9.1], [1.492, 13.981, 8.717], [12.093, 9.179, 4.956], [5.283, 3.732, 2.404], [3.909, 13.35, 4.199], [7.989, 7.612, 9.876], [11.012, 7.146, 8.697], [4.55, 5.769, 12.864], [3.947, 0.105, 13.539], [6.2, 0.008, 2.098]], "Se": [[0.915, 0.012, 1.817], [0.805, 12.472, 5.098], [2.354, 7.755, 0.866], [13.759, 8.859, 13.247], [3.209, 9.039, 4.561], [2.376, 3.272, 0.224], [9.628, 11.406, 3.643], [5.368, 9.102, 12.689], [11.238, 6.118, 4.113], [4.996, 2.737, 9.4], [6.855, 12.338, 13.367], [4.854, 8.905, 8.223], [6.343, 10.58, 3.246], [7.728, 2.665, 11.394], [10.113, 2.714, 8.432], [12.772, 4.791, 12.665], [9.014, 1.921, 2.129], [10.83, 12.121, 6.881], [11.462, 13.983, 0.395], [5.229, 4.697, 6.615], [1.662, 9.884, 8.344], [10.635, 10.836, 12.789], [8.447, 9.322, 7.056], [7.209, 11.096, 10.186], [6.493, 7.396, 4.686], [10.022, 7.444, 12.862], [13.154, 1.63, 7.681]]}}, "run_times": ["melt and quench on a learned NEP in LAMMPS, and an anneal on PET-MAD-S 1.6, 6 runs (100 atoms): 1,278 to 1,397 s each on 4 vCPUs (AMD EPYC).", "r²SCAN+rVV10 relaxation in VASP, 6 runs (100 atoms): 440 to 1,871 s each on 16 vCPUs (AMD EPYC).", "r²SCAN response to a field in VASP, 4 runs (100 atoms): 2,127 to 4,298 s each on 16 vCPUs (AMD EPYC).", "r²SCAN+rVV10 force constants in VASP, 4 runs (100 atoms): 480 to 1,242 s each on 16 vCPUs (AMD EPYC).", "r²SCAN+rVV10 elastic constants in VASP, 6 runs (100 atoms): 810 to 1,614 s each on 16 vCPUs (AMD EPYC, Intel Xeon).", "HSE06 levels in VASP, 4 runs (100 atoms): 193 to 227 s each on 16 vCPUs (AMD EPYC).", "r²SCAN optical spectrum in VASP, 4 runs (100 atoms): 575 to 827 s each on 16 vCPUs (AMD EPYC)."]}